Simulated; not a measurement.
{"fragment": "AlBr2I", "formula": "AlBr2I", "face": "D0₂₃-ZrAl₃(110)", "about": "Part of a network of reactions for the thermal atomic layer deposition of ZrAl3 on itself. The slab was cut from the crystal at rev-vdW-DF2's lattice (a = 4.007, c = 17.296 Å), and is 8.6 Å thick, with its lowest 57% of atoms held and Al outermost. In rev-vdW-DF2 it had the lowest surface energy of 26 endings of 5 low-index faces that aren't polar, each in its smallest cell, at chemical potentials midway between those of the film's equilibria with its two neighbouring solids. In rev-vdW-DF2's tests of this slab with Cl, CO and an adatom, a finer k-mesh than the energies' moved an energy of adsorption by up to 0.03 eV (1.9%), a wider cell (where the site was the same) by 0.01 eV (0.7%), and more held layers by 0.05 eV (3.6%), where the percentages are of those energies' mean size. The film is taken to be this form of the crystal, though it may grow in another, or be amorphous.", "method": "Plane-wave PAW DFT. rev-vdW-DF2 made the structures and vibrations, from starts that learned potentials proposed, and r²SCAN+rVV10, optB88-vdW and RPBE are single points on those structures. optB88-vdW is close kin to rev-vdW-DF2, so their agreement shows little, and RPBE has no dispersion, so it binds large fragments too weakly. A star marks what is adsorbed. Each fragment is alone in its cell on a clean face, where a film that grows is crowded and rough. Energies are electronic, with no zero-point energy unless they say so. The slab is Al66Zr18, with its lowest 48 atoms held, in a cell of 1.47 nm² by 25 Å, with a dipole correction. Its k-mesh is 2×2 shifted for structures and 3×3 shifted for energies, which are extrapolated from a Gaussian smearing of 0.2 eV. Each energy had a search for lower electronic states. rev-vdW-DF2's also tested for a magnet, and the other methods have spin only where it found one. Free molecules and solids were relaxed in rev-vdW-DF2 too, in cells and meshes of their own, and each method has one cutoff for them and the slab. Atoms count as bonded within 1.22 times the sum of their covalent radii plus 0.1 Å, and hollows of different stacking aren't told apart. Wavenumbers are with the slab held still, so by the reduced mass the stretch of a bond to one of its atoms is too low, by up to about half where that atom is much the lighter.", "search": "The learned potential PET-MAD relaxed 112 starts, which were made by docking it at random sites. It then tried 64 changes to the lowest. Another learned potential relaxed 144 more starts. DFT relaxed 4 of the proposed structures.", "known_errors": ["Against 9 binding energies of H, O and small molecules on Ru, Rh and Ir, derived from measurements, the mean absolute error was 0.33 eV (29% of the mean size) in rev-vdW-DF2, 0.49 (43%) in r²SCAN+rVV10, 0.33 (29%) in optB88-vdW and 0.29 (25%) in RPBE. In rev-vdW-DF2, all of them were too strong. RPBE's error is mostly that of NH₃ and two alkanes, which it binds too weakly or not at all. In rev-vdW-DF2, 7 differences between them of over 0.2 eV (0.61 on average) were 25% off, and 100% had the right sign. So rev-vdW-DF2 missed our pass mark (0.2 eV and 25%, with differences under 50% off and 85% right in sign). Trends between faces are barely tested. No measured case had a halogen, a precursor or a large ligand, or was on Mo or a compound.", "In all 26 whole reactions that were checked against tabulated enthalpies (of metal halides, carbonyls and RuO₄), all four methods put the way from the gaseous precursor to the film too far uphill, by a mean 1.6 to 1.9 eV a molecule (47% to 57% of the mean size). Their spread doesn't show this error, and how it's shared among the steps is unknown.", "A random 75 early fragments were searched again, about three times as hard and from another seed. In rev-vdW-DF2 that found a state over 0.1 eV lower (3% of a mean formation energy) in 6 of them, by at most 0.8 eV. The larger ones among them had had about 50 to 65 starts on PET-MAD, where later ones have 112."], "first_starts_that_became_something_else_on_PET-MAD": {"AlBr2* + I*": 21, "AlBrI* + Br*": 8, "AlBr* + Br* + I*": 1}, "adsorption_energy_eV": {"reaction": "AlBr2I(g) → AlBr2I*", "rev-vdW-DF2": -2.49, "r²SCAN+rVV10": -2.57, "optB88-vdW": -2.43, "RPBE": -1.51, "range": "1.06 eV, 47% of their mean size (0.14 eV without RPBE)", "signs": "agree"}, "formation_energy_eV": {"reaction": "Al(solid) + 2 HBr(g) + HI(g) → AlBr2I* + 1.5 H2(g)", "rev-vdW-DF2": -5.38, "r²SCAN+rVV10": -5.6, "optB88-vdW": -5.59, "RPBE": -4.35, "range": "1.25 eV, 24% of their mean size (0.22 eV without RPBE)", "signs": "agree"}, "desorption": {"about": "Whole, by detailed balance with an ideal gas, assuming that every collision sticks with no barrier, on 15 sites a nm². It may react sooner. The adsorbate's atoms vibrate harmonically on a rigid slab, with imaginary modes and those under 50 cm⁻¹ raised to that, which understates the entropy of what is loosely bound.", "°C": [200, 300, 400], "rev-vdW-DF2_zero_point_change_on_adsorbing_eV": 0.0, "free_energy_of_adsorption_at_10_Pa_eV": {"rev-vdW-DF2": [-1.13, -0.87, -0.6], "r²SCAN+rVV10": [-1.22, -0.95, -0.69], "optB88-vdW": [-1.08, -0.81, -0.55], "RPBE": [-0.16, 0.11, 0.37]}, "log10_rate_constant_per_s": {"rev-vdW-DF2": [-8.4, -4.0, -0.9], "r²SCAN+rVV10": [-9.3, -4.8, -1.6], "optB88-vdW": [-7.9, -3.5, -0.5], "RPBE": [2.0, 4.6, 6.4], "range": [11.3, 9.4, 8.0], "range_without_RPBE": [1.4, 1.3, 1.1]}}, "in_rev-vdW-DF2": {"bonded": "Al to 3 Al and 1 Zr; Br to 1 Al (×2); I to 1 Al", "bonds_to_the_slab_Å": {"Al1–Zr(s)": [2.79], "Al1–Al(s)": [2.83, 2.96, 2.99], "Br2–Al(s)": [2.52], "Br3–Al(s)": [2.71], "I4–Al(s)": [2.92]}, "own_bonds_Å": {"Al1–Br2": 2.62, "Al1–Br3": 2.44, "Al1–I4": 2.71}, "bader_charge_e": -1.26, "bader_charges_e": {"Al1": 1.03, "Br2": -0.8, "Br3": -0.8, "I4": -0.69}, "work_function_eV": {"clean": 4.21, "with_it": 4.49}, "d_band_centre_of_the_bonded_atoms_when_clean_eV": 1.24, "largest_move_of_a_slab_atom_Å": 0.12, "wavenumbers_cm-1": "27 29 38 61 69 80 94 116 117 199 256 322", "poses_and_their_eV_above_it_on_the_structures_mesh": [["Al to 3 Al and 1 Zr; Br to 1 Al (×2); I to 1 Al", 0.0], ["Al to 3 Al and 1 Zr; Br to 1 Al (×2); I to 1 Al", 0.02], ["Al to 4 Al and 1 Zr; Br to 1 Al (×2); I to 1 Al", 0.06]], "structure_Å": "Al1 0.00 0.00 1.32; Br2 -0.02 -2.36 2.45; Br3 -1.99 0.82 2.46; I4 2.21 0.66 2.74; Zr(s) 0.16 0.08 -1.46; Al(s) 2.65 -0.37 0.04; Al(s) 0.69 -2.43 0.03; Al(s) -2.49 0.64 -0.20"}, "run_times": ["a search for a fragment's poses with the learned potential PET-MAD (88 atoms): 364 s on 16 vCPUs (AMD EPYC).", "relaxations with a learned potential, and not DFT (88 atoms): 19 s on one shared H100.", "rev-vdW-DF2 relaxation of a slab, 5 runs (84 to 88 atoms): 34 to 92 s each on 16 vCPUs (AMD EPYC, Intel Xeon).", "rev-vdW-DF2 single point on a slab, with a search for lower electronic states, 4 runs (84 to 88 atoms): 63 to 315 s each on 16 vCPUs (AMD EPYC, Intel Xeon).", "r²SCAN+rVV10 single point on a slab, with a search for lower electronic states, 2 runs (84 to 88 atoms): 99 to 125 s each on 16 vCPUs (AMD EPYC).", "optB88-vdW single point on a slab, with a search for lower electronic states, 2 runs (84 to 88 atoms): 51 to 56 s each on 16 vCPUs (AMD EPYC, Intel Xeon).", "RPBE single point on a slab, with a search for lower electronic states, 2 runs (84 to 88 atoms): 20 to 31 s each on 16 vCPUs (AMD EPYC).", "rev-vdW-DF2 force constants of an adsorbate by finite differences in the DFT code (88 atoms): 1,204 s on 16 vCPUs (Intel Xeon)."]}